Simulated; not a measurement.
{"formula": "C13H7Cl3O2", "space_group": "P-1", "property": "Bader charges", "method": {"name": "r²SCAN+rVV10, with Bader's analysis of the density", "program": "our DFT code", "known_error": "In our tests on over 100 crystals, our DFT code's and VASP's mean charges of an element differed by 0.01 e in the median, and by about 0.3 e at most, in perchlorates, where our DFT code's match a calculation with all the electrons."}, "notes": ["Sites are numbered by element in the order of the structure's list, and are given only where an element's atoms differ by 0.05 e or more.", "A Bader charge is not an oxidation state: in a salt it's usually smaller, and in an alloy it also counts how the atoms share the space.", "Our own script averages the atoms' charges, and gives any maximum of the density on a bond between two like atoms of a non-metal or metalloid to those atoms.", "The remaining notes are on the crystal's structure and ground state.", "In a crystal of molecules, the gap in r²SCAN+rVV10 was typically 35 to 45% narrower than by G₀W₀ in our tests."], "values": {"mean_charges_e": {"C": 0.19, "H": 0.09, "O": -1.2, "Cl": -0.23}, "charges_of_unlike_sites_e": {"C1": -0.01, "C2": 0.03, "C3": 1.58, "C4": 0.0, "C5": 0.03, "C6": 0.09, "C7": 0.0, "C8": 0.58, "C9": 0.03, "C10": 0.07, "C11": 0.04, "C12": -0.01, "C13": 0.03}, "mean_basin_volumes_Å3": {"C": 9.8, "H": 6.6, "O": 15.5, "Cl": 30.0}}, "structure": {"cell": {"a": 7.074, "b": 7.857, "c": 11.583, "alpha": 95, "beta": 100.4, "gamma": 106.04}, "sites": [["C", "2i", 0.0211, 0.3648, 0.1085], ["C", "2i", 0.0776, 0.2555, 0.0297], ["C", "2i", 0.1032, 0.6171, 0.2705], ["C", "2i", 0.1672, 0.4965, 0.1922], ["C", "2i", 0.2264, 0.0411, 0.5969], ["C", "2i", 0.2244, 0.8782, 0.5385], ["C", "2i", 0.2542, 0.1897, 0.5381], ["C", "2i", 0.2495, 0.8631, 0.422], ["C", "2i", 0.2841, 0.1789, 0.4228], ["C", "2i", 0.2825, 0.0156, 0.3661], ["C", "2i", 0.2815, 0.2799, 0.0351], ["C", "2i", 0.3712, 0.5187, 0.1957], ["C", "2i", 0.4295, 0.4107, 0.117], ["H", "2i", 0.0336, 0.8474, 0.0353], ["H", "2i", 0.1369, 0.6519, 0.8944], ["H", "2i", 0.2022, 0.05, 0.6866], ["H", "2i", 0.2493, 0.3152, 0.5824], ["H", "2i", 0.3084, 0.2947, 0.3769], ["H", "2i", 0.4124, 0.5711, 0.8802], ["H", "2i", 0.4846, 0.6227, 0.2589], ["O", "2i", 0.0609, 0.3602, 0.7436], ["O", "2i", 0.2577, 0.7053, 0.3652], ["Cl", "2i", 0.1883, 0.6912, 0.6095], ["Cl", "2i", 0.327, 0.9979, 0.2244], ["Cl", "2i", 0.3527, 0.1393, 0.9395]], "relaxed_in": "r²SCAN+rVV10", "starting_structure": "a measured one from the Crystallography Open Database"}, "ground_state": {"method": "r²SCAN+rVV10", "program": "our DFT code", "energy_above_hull_meV_per_atom": 270, "magnetic_order": "none"}, "notes_on_the_results": {"notes": ["The basins leave out 2% of the cell, where the density is under 0.001 electrons per bohr³."]}, "run_times": {"this_property": ["Our DFT code, r²SCAN+rVV10 single point with Bader charges (50 atoms, 72 k-points): 34 s on 16 vCPUs (Intel Xeon)."]}}